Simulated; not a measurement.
{"formula": "CdSnGeBr6", "space_group": "P-31c", "property": "orbital make-up of the electronic states", "method": {"name": "r²SCAN+rVV10, with Löwdin's projections of the states", "program": "our DFT code", "known_error": "In our tests on 61 crystals, our DFT code and VASP agreed within 0.05 eV on a centre and 1 point on a share nine times in ten, but another choice of orbitals often changes a share by 10 to 60% of itself, and typically moves a centre by 0.1 eV, or by 0.3 for an early metal's d and 0.7 for a metal's p."}, "notes": ["Our DFT code projects the states on free atoms' orbitals, made orthogonal by Löwdin's method, and our own script averages over energy, so counts and shares are approximate.", "A shell's centre is the mean energy of the middle 80% of its filled states, over all its element's atoms, and its marks are the means around their 10% and 90% points. Its count includes its share of the bonds, so a formally empty shell has one too.", "In our tests against measurement (in arXiv:1505.05245 and arXiv:2007.11150), r²SCAN put the d states of Zn and Cd 1.6 to 3.2 eV too high.", "Energies are from the valence-band top, and states are counted down to −17 eV. A shell may have gaps between its marks, so its centre is a mean and needn't be a level. Weight in a distant band can pull a mark far out, and the centre too.", "The shares of the highest filled and the lowest empty state are means over any states that are degenerate with them. Those within 0.3 eV can differ, since a flatter band nearby can outweigh that state.", "The rest of the states lies in shells that aren't named, such as most elements' outer s, or in no orbital, as between the atoms. Most metals' empty p shells aren't projected on, so their neighbours' counts and shares take in part of that weight.", "These states are calculated without spin–orbit coupling, which would split Br 4p and Sn 5p.", "The remaining notes are on the crystal's structure and ground state.", "The gap of a halide in r²SCAN+rVV10 is typically 25 to 35% too narrow, by our tests.", "With spin–orbit coupling a gap in r²SCAN+rVV10 is usually too narrow, so it needn't be nearer the real one than the gap without."], "structure": {"cell": {"a": 7.008, "c": 13.017}, "sites": [["Cd", "2c", "1/3", "2/3", 0.25], ["Sn", "2b", 0, 0, 0], ["Ge", "2d", "2/3", "1/3", 0.25], ["Br", "12i", 0.0021, 0.3524, 0.127]], "relaxed_in": "r²SCAN+rVV10", "starting_structure": "a calculated one from the Alexandria database"}, "values": {"filled_shells": {"Cd 4d": {"electrons_per_atom": 10.0, "centre_eV": -8.53, "lower_mark_eV": -8.6, "upper_mark_eV": -8.3}, "Sn 5s": {"electrons_per_atom": 1.9, "centre_eV": -5.55, "lower_mark_eV": -8.2, "upper_mark_eV": -0.8}, "Sn 5p": {"electrons_per_atom": 1.4, "centre_eV": null, "lower_mark_eV": null, "upper_mark_eV": -2.4}, "Ge 4s": {"electrons_per_atom": 2.0, "centre_eV": -6.69, "lower_mark_eV": -9.7, "upper_mark_eV": -0.9}, "Ge 4p": {"electrons_per_atom": 1.6, "centre_eV": null, "lower_mark_eV": null, "upper_mark_eV": -2.7}, "Br 4p": {"electrons_per_atom": 5.4, "centre_eV": -2.81, "lower_mark_eV": -4.9, "upper_mark_eV": -1.5}}, "shares_within_0.3_eV_of_the_valence_band_top_percent": {"Br 4p": 65, "Ge 4s": 18, "Sn 5s": 12, "Sn 5p": 1, "Ge 4p": 1, "the rest": 3}, "shares_within_0.3_eV_of_the_conduction_band_bottom_percent": {"Sn 5p": 41, "Ge 4p": 19, "Br 4p": 13, "the rest": 27}, "shares_of_the_highest_filled_state_percent": {"Br 4p": 67, "Ge 4s": 19, "Sn 5s": 12, "the rest": 2}, "shares_of_the_lowest_empty_state_percent": {"Sn 5p": 42, "Br 4p": 14, "Ge 4p": 8, "the rest": 37}}, "ground_state": {"method": "r²SCAN+rVV10", "program": "our DFT code", "energy_above_hull_meV_per_atom": 43, "magnetic_order": "none"}, "notes_on_the_results": {"notes": ["Part of Sn 5p lies far down, among the s bands, which pull its lower mark down to −15.2 eV, and can pull its centre too, which comes out at −5.03 eV, so neither is given as a value.", "Part of Ge 4p lies far down, among the s bands, which pull its lower mark down to −15.0 eV, and can pull its centre too, which comes out at −5.05 eV, so neither is given as a value."]}, "run_times": {"this_property": ["Our DFT code, r²SCAN+rVV10 single point with density of states (18 atoms, 48 k-points, 405-point k-mesh for the density of states): 30 s on 16 vCPUs (Intel Xeon)."]}}